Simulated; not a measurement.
{"formula": "MgCrVO4", "space_group": "Imma", "property": "band gap", "method": {"name": "HSE06, without phonons or spin–orbit coupling", "program": "dft", "known_error": "In our tests on 44 magnetic insulators of 3d metals, HSE06 missed the measured gap, mostly an edge of absorption, by 0.7 eV on average, and was usually too wide."}, "notes": ["The least direct gap is taken within one spin.", "Excitations within a partly filled d shell can absorb light far below this gap.", "Coordinates of k are in the reciprocal axes of the conventional cell.", "The remaining notes are on the crystal's structure and ground state.", "r²SCAN+U can choose the wrong magnetic order, or give one to a crystal that really has none."], "values": {"band_gap_eV": 2.67, "gap_type": "indirect", "valence_top_at": "zone-boundary point k = (0, 0, 1)", "conduction_bottom_at": "Γ", "least_direct_gap_eV": 3.0, "least_direct_gap_at": "zone-boundary point k = (0, 0, 1)", "sizes_of_the_largest_moments_within_atomic_spheres_μB": {"Cr": 2.47, "V": 1.53}}, "structure": {"cell": {"a": 5.907, "b": 5.941, "c": 8.407}, "sites": [["Mg", "4e", 0, 0.25, 0.6263], ["Cr", "4a", 0, 0, 0], ["V", "4c", 0.25, 0.25, 0.25], ["O", "8h", 0, 0.0201, 0.2384], ["O", "8i", 0.2268, 0.25, 0.0075]], "relaxed_in": "r²SCAN+U (U = 1 eV on Cr and 1 eV on V)", "starting_structure": "a calculated one from the Materials Project"}, "ground_state": {"method": "r²SCAN+U", "program": "dft", "energy_above_hull_meV_per_atom": 5, "band_gap_eV": 1.2, "magnetic_order": "ferrimagnetic"}, "notes_on_the_results": {"notes": ["Both edges belong to the minority spin."]}, "run_times": {"this_property": ["HSE06 single point with band energies (14 atoms, 48 k-points, bands at 5 k-points, spin-polarised): 57 s on 16 vCPUs (AMD EPYC)."]}}